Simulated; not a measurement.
{"formula": "CaF2", "space_group": "Pnma", "property": "refractive index and optical absorption", "method": {"name": "r²SCAN by independent particles, moved to HSE06's gap, without excitons, local fields, phonons or spin–orbit coupling", "program": "dft", "known_error": "In our tests on 54 crystals with direct gaps over 1.2 eV, it missed the refractive index measured below the gap by 3% on average, while Abbe numbers were about a quarter too high, and absorption near the edge was often only half the measured."}, "notes": ["The onsets rest on HSE06's gap, which is too narrow in such halides, and leave out excitons, which lower a real edge and so take back part of that error. In our tests on five, that gap lay from 1.5 eV under the measured edge of absorption to 0.3 above it.", "The remaining notes are on the crystal's structure and ground state.", "A real form can lie above another if it is made at high pressure or temperature. DFT can also misrank two forms, as r²SCAN puts rutile above anatase, and hcp Co above bcc.", "The gap of a halide in r²SCAN is typically 25 to 35% too narrow, by our tests."], "structure": {"cell": {"a": 5.927, "b": 3.563, "c": 6.972}, "sites": [["Ca", "4c", 0.2492, 0.25, 0.111], ["F", "4c", 0.3573, 0.25, 0.426], ["F", "4c", 0.479, 0.25, 0.8355]], "relaxed_in": "r²SCAN", "starting_structure": "a calculated one from the Materials Project"}, "values": {"refractive_index_at_long_wavelengths": 1.51, "electronic_permittivity": 2.27, "refractive_index_at_589_nm": 1.51, "refractive_index_at_589_nm_by_polarisation": {"along a": 1.51, "along b": 1.51, "along c": 1.52}, "birefringence_at_long_wavelengths": 0.004, "birefringence_at_589_nm": 0.004, "abbe_number": 100, "onset_of_direct_absorption_at_1_per_μm_eV": 10.06, "onset_above_band_gap_eV": 0.04, "onset_of_direct_absorption_at_10_per_μm_eV": 10.55, "direct_absorption_at_589_nm_per_μm": 0, "efficiency_of_an_ideal_solar_cell_0.5_μm_thick_by_direct_absorption_percent": 0.0}, "measured": ["Measured on CaF2 (fluorite, Fm-3m): electronic permittivity 2.05 (300 K, FT-IR reflectivity and transmittance with Lorentz fit).", "Measured on CaF2 (fluorite, Fm-3m): electronic permittivity 2.06 (above 10^12 Hz).", "Measured on CaF2 (Fm-3m): electronic permittivity 2.04.", "Measured on CaF2 (fluorite, Fm-3m): refractive index 1.43 (at 1000 nm).", "Measured on CaF2 (fluorite, Fm-3m): refractive index 1.44 (mean visible light, rounded).", "Measured on CaF2 (fluorite, Fm-3m): refractive index 1.4339 (at 589 nm).", "Measured on CaF2 (Fm-3m): refractive index 1.42 (approximate, infrared).", "Measured on CaF2 (Fm-3m): refractive index 1.434 (average index).", "Measured on CaF2 (Fm-3m): refractive index 1.4 (approximate).", "Measured on CaF2 (phase not stated): refractive index 1.434 (bulk value).", "Measured on CaF2 (Fm-3m): refractive index 1.43 (typical value).", "Measured on CaF2 (Fm-3m): size of the birefringence 0.0025 (evaporated film, from columnar microstructure, optic axis normal to film)."], "ground_state": {"method": "r²SCAN", "program": "dft", "energy_above_hull_meV_per_atom": 35, "magnetic_order": "none"}, "notes_on_the_results": {"notes": ["Every transition is moved up by 1.29 eV, which makes the least direct gap 10.02 eV, as in HSE06. That is also its band gap.", "The transition across r²SCAN's least direct gap, at Γ, is allowed: its Kane energy 2|p|²/m is 2.80 eV, as a mean over polarisations (0.00 along a, 0.00 along b and 8.4 along c). Another strong transition lies only 0.08 eV higher, and isn't counted.", "The polarisations' onsets lie close together: their spread, from where one reaches 1 per μm to where all do, is 0.08 eV.", "Up to 17 eV, the mean ε₂, smoothed, has a peak of 4.3 at 12.5 eV.", "The remaining notes are on the crystal's structure and ground state.", "The crystal lies 35 meV per atom above another structure of this formula, a measured one (COD 2300449) in space group Fm-3m."]}, "run_times": {"this_property": ["HSE06 single point (12 atoms, 32 k-points): 5 s on 16 vCPUs (AMD EPYC).", "r²SCAN single point with independent-particle optics, 2 runs (12 atoms, 108 k-points): 11 s (1 k-point for the optics, 50 empty bands) and 2.1 min (63 empty bands) on 4 vCPUs (AMD EPYC).", "Together these used 11 vCPU-minutes."]}}